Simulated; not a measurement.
{"formula": "La2MnIr3", "space_group": "R-3m", "property": "surface energy and work function", "of": {"face": "(0 1 -1 2)", "termination": "half a plane of MnIr, with La at 0.97 Å beneath it as cut"}, "method": {"name": "r²SCAN on a slab", "program": "dft", "known_error": "In our r²SCAN tests on four faces of Fe and Ni, work functions were 0.25 to 1.0 eV too low, and Fe's mean surface energy matched measurement; other magnets' are untested."}, "notes": ["The slab was started in the crystal's magnetic order, and no other was tried at the face.", "The surface stress is rough: in our test on one face of a metal, it went from 0.8 to 1.9 N/m with the mesh and the thickness.", "The moments are sizes, for each element's outermost atoms, however deep those lie. Each is within a sphere whose radius is about 0.4 of its atom's shortest bond, so a change in that bond at the face changes the value by that alone.", "The cut leaves half of one plane on each side, and a face that ends in a whole plane can have very different values.", "The cut breaks 23.4 La–Ir (3.03 to 3.24 Å), 10.0 La–Mn (3.30 to 3.31 Å), 6.7 Ir–Ir (2.83 Å), 6.7 La–La (3.15 to 3.41 Å) and 6.7 Mn–Ir (2.63 Å) bonds per nm², for the two new faces together.", "The slab is bare and stoichiometric. A learned potential (PET-OMat) chose its cut and starting positions, from which r²SCAN relaxed it. A reconstruction may have been missed, and no other thickness was tried.", "The values leave out spin–orbit coupling.", "The remaining notes are on the crystal's structure and ground state.", "r²SCAN can give a metal moments that are too large, or that the real one lacks, and can choose the wrong order."], "caution": "The crystal's structure or ground state is in some doubt; see the notes after the results.", "values": {"surface_energy_J_per_m2": 1.38, "work_function_eV": 3.14, "tensile_surface_stress_averaged_over_directions_N_per_m": 2.5, "outer_atoms_move_out_from_slab_middle_A": {"Ir": -0.37, "Mn": -0.06}, "moment_within_spheres_of_topmost_atoms_μB": {"Mn": 4.01}, "their_moment_within_spheres_in_the_crystal_μB": {"Mn": 3.61}}, "structure": {"cell": {"a": 5.659, "c": 12.402}, "sites": [["La", "6c", 0, 0, 0.3731], ["Mn", "3a", 0, 0, 0], ["Ir", "9d", 0.5, 0, 0.5]], "relaxed_in": "r²SCAN", "starting_structure": "a guess, made by putting other elements into another crystal's structure, and relaxing or resizing it with learned potentials", "slab": {"atoms": 48, "thickness_A": 15.3, "surface_cell": {"a": 5.28, "b": 11.33, "gamma": 90.0}}}, "ground_state": {"method": "r²SCAN", "program": "dft", "energy_above_hull_meV_per_atom": 0, "magnetic_order": "antiferromagnetic"}, "notes_on_the_results": {"notes": ["Another cut of this face gives 1.39 J/m², as the mean of its two sides.", "The remaining notes are on the crystal's structure and ground state.", "In its magnetic order, a distortion strains the crystal by up to 0.3%, which is averaged out in the structure that is given."]}, "run_times": {"this_property": ["The learned potential PET-OMat, first guess at the structure, which DFT may not use (12 atoms): 10 s on 4 vCPUs (AMD EPYC).", "The learned potential PET-OMat, screening and relaxations of candidate slabs, 4 runs (at most 96 atoms): from 63 s (1 face) to 2.4 min (12 faces) on 16 vCPUs, summing to 6.0 min.", "r²SCAN relaxation in a fixed cell, 5 runs (spin-polarised, cell with vacuum): from 3.6 min (24 atoms, 49 k-points, 8 steps) to 6.4 min (36 atoms, 28 k-points, 10 steps) on 16 vCPUs, summing to 24 min.", "r²SCAN relaxation in a fixed cell (72 atoms, 20 k-points, spin-polarised, cell with vacuum, 7 steps): 9.3 min on 32 vCPUs (Intel Xeon).", "r²SCAN single point, 11 runs (spin-polarised): from 72 s (12 atoms, 960 k-points) to 10 min (72 atoms, 35 k-points, cell with vacuum) on 16 vCPUs, summing to 32 min.", "Together these used 22 vCPU-hours.", "These runs were for 6 cuts of its faces together."]}}